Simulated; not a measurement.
{"formula": "BaBeUS4", "space_group": "P2_1/m", "property": "band gap", "method": {"name": "HSE06, without phonons or spin–orbit coupling", "program": "dft", "known_error": "We have no test on such magnets, and in our tests on four magnetic dioxides of actinides HSE06 missed the measured gap by 0.3 eV on average."}, "notes": ["HSE06 with spin–orbit coupling isn't set up here for magnets.", "Spin–orbit coupling, which is left out, splits a partly filled f shell, and may change this gap markedly.", "The remaining notes are on the crystal's structure and ground state.", "A partly filled 5f shell has several states in r²SCAN, and a calculation can end in one that is up to 0.1 eV per atom above the lowest, with another gap and another ranking of the magnetic orders.", "The ground state's moments on uranium are the spins alone, without the orbital moments that spin–orbit coupling brings. The real moments on uranium, and their order, may be quite different, or they may vanish.", "r²SCAN puts the filled 5f levels of uranium too high and the empty ones too low, so the real gap may be much wider than r²SCAN's.", "r²SCAN can choose the wrong magnetic order, or give one to a crystal that really has none."], "caution": "The crystal's structure or ground state is in some doubt; see the notes after the results.", "values": {"band_gap_eV": 1.94, "gap_type": "direct", "valence_top_at": "Γ", "conduction_bottom_at": "Γ", "least_direct_gap_eV": 1.94, "band_gap_with_spin_orbit_eV": null}, "structure": {"cell": {"a": 6.223, "b": 6.452, "c": 8.459, "beta": 108.76}, "sites": [["Ba", "2e", 0.238, 0.25, 0.4345], ["Be", "2e", 0.7177, 0.25, 0.8209], ["U", "2e", 0.2659, 0.25, 0.9446], ["S", "2e", 0.9086, 0.25, 0.6549], ["S", "2e", 0.9238, 0.25, 0.071], ["S", "4f", 0.4938, 0.5016, 0.7812]], "relaxed_in": "r²SCAN", "starting_structure": "a calculated one from the Alexandria database"}, "ground_state": {"method": "r²SCAN", "program": "dft", "energy_above_hull_meV_per_atom": 33, "band_gap_eV": 0.72, "band_gap_with_spin_orbit_eV": 0.64, "magnetic_order": "ferromagnetic", "kind_of_order_is_decided_in_this_method": false}, "notes_on_the_results": {"notes": ["Both edges belong to the majority spin.", "The remaining notes are on the crystal's structure and ground state.", "The magnetic order is undecided, since the lowest states are too close to rank with confidence.", "A run with spin–orbit coupling can settle in several states, so it was started both afresh and from the saved density of a run without the coupling. The start from the density gives the values with the coupling, since it ended 69 meV per uranium atom below the fresh start, which had no gap, or one under 0.05 eV. These starts can't rule out a still lower state. Each run that read the density was on the DFT code, and its time includes a repeat of the run that saved it."]}, "run_times": {"this_property": ["HSE06 single point with band energies, 2 runs (14 atoms, 24 k-points, bands at 5 k-points, spin-polarised): 2.8 to 7.9 min each on 16 vCPUs.", "PBEsol+U single point, 2 runs (14 atoms, 12 k-points, spin-polarised): 6 to 11 s each on 4 vCPUs (AMD EPYC).", "PBEsol+U search for the lowest filling of the orbitals (14 atoms, 12 k-points, spin-polarised, light settings): 34 s on 4 vCPUs (AMD EPYC).", "Together these used 2.9 vCPU-hours."]}}